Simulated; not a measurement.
{"formula": "TiNb4Ir5", "space_group": "P4/mmm", "property": "electric field gradients and quadrupole couplings", "method": {"name": "r²SCAN", "program": "dft", "known_error": "These runs use's own PAW data, which differ from the ground state's."}, "notes": ["The gradients are for atoms at rest. Vzz is the tensor's principal value of largest size. A coupling is the size of eQVzz/h, for the isotope's tabulated quadrupole moment Q (Stone, IAEA, INDC(NDS)-0833, 2021). A site's number counts its element's sites in the structure's order.", "Spin–orbit coupling is left out, which can move the gradients at and beside Ir. In our tests it moved some heavy elements' by next to nothing, and Bi's in Bi₂Se₃ by over half."], "caution": "Some of these results are doubtful; see the notes after them.", "values": {"sites": {"Ti": {"Vzz_1e21_V_per_m2": 0.56, "asymmetry": 0.0, "isotope": "49Ti", "quadrupole_coupling_size_MHz": 3.34, "highest_NQR_line_MHz": 0.715}, "Nb1": {"Vzz_1e21_V_per_m2": -1.16, "asymmetry": 0.0, "isotope": "93Nb", "quadrupole_coupling_size_MHz": 8.98, "highest_NQR_line_MHz": 1.5}, "Nb2": {"Vzz_1e21_V_per_m2": null}, "Ir1": {"Vzz_1e21_V_per_m2": 7.14, "asymmetry": 0.0, "Vzz_axis": "along c", "isotope": "191Ir", "quadrupole_coupling_size_MHz": 141, "highest_NQR_line_MHz": 70.4}, "Ir2": {"Vzz_1e21_V_per_m2": 8.65, "asymmetry": 0.0, "Vzz_axis": "along c", "isotope": "191Ir", "quadrupole_coupling_size_MHz": 171, "highest_NQR_line_MHz": 85.3}, "Ir3": {"Vzz_1e21_V_per_m2": 3.05, "asymmetry": 0.0, "Vzz_axis": "along c", "isotope": "191Ir", "quadrupole_coupling_size_MHz": 60.1, "highest_NQR_line_MHz": 30.0}}}, "structure": {"cell": {"a": 2.882, "c": 18.844}, "sites": [["Ti", "1a", 0, 0, 0], ["Nb", "2g", 0, 0, 0.1943], ["Nb", "2g", 0, 0, 0.398], ["Ir", "1d", 0.5, 0.5, 0.5], ["Ir", "2h", 0.5, 0.5, 0.0884], ["Ir", "2h", 0.5, 0.5, 0.2962]], "relaxed_in": "r²SCAN", "starting_structure": "a calculated one from the Alexandria database"}, "ground_state": {"method": "r²SCAN", "program": "dft", "energy_above_hull_meV_per_atom": 5, "magnetic_order": "none"}, "notes_on_the_results": {"notes": ["In 10²¹ V/m², Vzz comes out as −0.26 (asymmetry 0.00) at Nb2. That isn't given as a value, since it changes much with the k-points.", "At Ir1, a coarser mesh of k-points changes the gradient by 6%.", "At Ir3, a coarser mesh of k-points changes the gradient by 25%.", "By Löwdin's projections in the DFT code, Ir1's d orbitals hold 7.91 electrons, and dxy + dx²−y² − (dxz + dyz)/2 − dz² is −0.01, with z along the axis of Vzz; Ir2's d orbitals hold 7.95 electrons, and dxy + dx²−y² − (dxz + dyz)/2 − dz² is −0.05, with z along the axis of Vzz; Ir3's d orbitals hold 7.90 electrons, and dxy + dx²−y² − (dxz + dyz)/2 − dz² is −0.01, with z along the axis of Vzz. These counts move charge from anions to cations, so they compare only between sites with like neighbours, and to about 0.03 electron. A positive imbalance makes Vzz more positive, but uneven p orbitals, which aren't counted, often outweigh it.", "The gradient at Ir1, Ir2 and Ir3 is less sure than the known error says.", "At Ti and Nb1, a coarser mesh of k-points may change the gradient by up to a quarter, or by 0.04 × 10²¹ V/m² where it is small."]}, "run_times": {"this_property": ["r²SCAN single point with electric field gradients (10 atoms, 2,352 k-points): 59 s on 4 vCPUs (Intel Xeon).", "r²SCAN single point with electric field gradients on a coarser k-mesh as a check (10 atoms, 1,296 k-points): 70 s on 4 vCPUs (Intel Xeon).", "r²SCAN single point (10 atoms, 576 k-points): 29 s on 4 vCPUs (AMD EPYC).", "Together these used 11 vCPU-minutes."]}}